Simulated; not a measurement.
{"formula": "CaY2F8", "space_group": "P4/mmm", "property": "band gap", "method": {"name": "HSE06, without phonons or spin–orbit coupling, but for the values that name the coupling", "program": "dft"}, "caution": "The crystal's structure or ground state is in some doubt; see the notes after the results.", "values": {"band_gap_eV": 9.23, "gap_type": "direct", "valence_top_at": "Γ", "conduction_bottom_at": "Γ", "least_direct_gap_eV": 9.23, "band_gap_with_spin_orbit_eV": 9.24}, "structure": {"cell": {"a": 5.368, "c": 5.488}, "sites": [["Ca", "1a", 0, 0, 0], ["Y", "2e", 0, 0.5, 0.5], ["F", "8r", 0.2415, 0.2415, 0.27]], "relaxed_in": "r²SCAN", "starting_structure": "a calculated one from the Alexandria database"}, "ground_state": {"method": "r²SCAN", "program": "dft", "energy_above_hull_meV_per_atom": 80, "band_gap_eV": 7.63, "magnetic_order": "none"}, "notes_on_the_results": {"notes": ["The gap with spin–orbit coupling is HSE06's, plus the 0.01 eV that the coupling adds to the gap in r²SCAN on this structure.", "The remaining notes are on the crystal's structure and ground state.", "Another structure of this formula, one built by analogy with a form of BaY₂F₈, in space group C2/m, lies 16 meV per atom below the crystal."], "on_the_method": {"known_error": "In our tests on 19 halides to which it gave over 6 eV, HSE06 was 2 eV narrower than the measured gap on average."}}, "run_times": {"this_property": ["HSE06 single point (11 atoms, 32 k-points): 7 s on 16 vCPUs (Intel Xeon).", "r²SCAN+SOC single point with band energies (11 atoms, 54 k-points, with a search for the band edges over many further k-points): 6 s on 16 vCPUs (Intel Xeon).", "Together these used 3.5 vCPU-minutes.", "Of these, the runs added for a study of the band edges with spin–orbit coupling (methods run: r²SCAN+SOC) used 96 vCPU-seconds.", "A calculation may also rest on runs that weren't added for it."]}}